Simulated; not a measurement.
{"formula": "AgTa3O8", "space_group": "Ibam", "property": "refractive index and optical absorption", "method": {"name": "r²SCAN by independent particles, moved to HSE06's gap, without excitons, local fields, phonons or spin–orbit coupling", "program": "dft", "known_error": "In our tests on 54 crystals with direct gaps over 1.2 eV, it missed the refractive index measured below the gap by 3% on average, while Abbe numbers were about a quarter too high, and absorption near the edge was often only half the measured."}, "notes": ["The onsets share the error of HSE06's gap. In our tests on 25 oxides of early transition metals to which it gave 2 to 4 eV, HSE06 missed the measured gap, mostly an edge of absorption, by 0.4 eV on average, and was usually too wide.", "Coordinates of k are in the reciprocal axes of the conventional cell.", "The remaining notes are on the crystal's structure and ground state.", "r²SCAN puts Cu's and Ag's filled d levels too high, so such a compound's gap is typically 0.8 to 1.5 eV too narrow, and can close."], "values": {"refractive_index_at_long_wavelengths": 2.27, "electronic_permittivity": 5.14, "refractive_index_at_589_nm": 2.33, "refractive_index_at_589_nm_by_polarisation": {"along a": 2.37, "along b": 2.34, "along c": 2.27}, "birefringence_at_long_wavelengths": 0.085, "birefringence_at_589_nm": 0.104, "abbe_number": 27, "onset_of_direct_absorption_at_1_per_μm_eV": 3.84, "onset_above_band_gap_eV": 0.13, "onset_of_direct_absorption_at_10_per_μm_eV": 4.55, "direct_absorption_at_589_nm_per_μm": 0, "efficiency_of_an_ideal_solar_cell_0.5_μm_thick_by_direct_absorption_percent": 0.2}, "structure": {"cell": {"a": 7.283, "b": 10.523, "c": 6.956}, "sites": [["Ag", "4a", 0, 0, 0.25], ["Ta", "4b", 0.5, 0, 0.25], ["Ta", "8j", 0.2412, 0.2672, 0], ["O", "8j", 0.0066, 0.8242, 0], ["O", "8j", 0.1199, 0.4342, 0], ["O", "16k", 0.1891, 0.3545, 0.2961]], "relaxed_in": "r²SCAN", "starting_structure": "a calculated one from the Materials Project"}, "ground_state": {"method": "r²SCAN", "program": "dft", "energy_above_hull_meV_per_atom": 10, "magnetic_order": "none"}, "notes_on_the_results": {"notes": ["Every transition is moved up by 1.22 eV, which makes the least direct gap 3.71 eV, as in HSE06. That is also its band gap.", "The transition across r²SCAN's least direct gap, at the zone-boundary point k = (0, 1, 0), is forbidden or nearly so: its Kane energy 2|p|²/m is under 0.01 eV. The first transition at that point whose mean Kane energy is 1 eV or more lies 2.83 eV higher.", "Some polarisation reaches 1 per μm at 3.82 eV, and at 4.04 eV all of them do, a spread of 0.22 eV. By axis, it is first reached at 3.82 eV along a, 4.04 eV along b and 4.00 eV along c.", "Up to 11 eV, the mean ε₂, smoothed by 0.1 eV, has peaks of 6.9 at 7.0 eV, 6.6 at 8.1 eV and 6.0 at 9.5 eV."]}, "run_times": {"this_property": ["HSE06 single point with band energies (24 atoms, 48 k-points, bands at 3 k-points): 33 s on 16 vCPUs (AMD EPYC).", "r²SCAN single point with independent-particle optics (24 atoms, 72 k-points, 36-point k-mesh for the optics, 199 bands, k·p interpolation between the k-points): 2.0 min on 4 vCPUs (AMD EPYC).", "r²SCAN single point with independent-particle optics (24 atoms, 72 k-points, 1 k-point for the optics, 63 empty bands): 22 s on 4 vCPUs (AMD EPYC).", "Together these used 18 vCPU-minutes."]}}